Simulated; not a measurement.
{"formula": "TlFe2S2", "space_group": "Cmcm", "property": "effective masses", "method": {"name": "r²SCAN without spin–orbit coupling or phonons, as the bare bands' conductivity masses, averaged over each edge's carriers at 300 K", "program": "The DFT code and BoltzTraP2 26.3.1", "known_error": "We have no test on magnets, whose masses depend strongly on the functional."}, "notes": ["A carrier's mass is the harmonic mean over directions.", "The distance to the next band is the least at one k-point, among the states within 0.1 eV of the edge.", "The masses are averaged over magnetic domains.", "Spin–orbit coupling on its heavy atoms can change the masses markedly.", "The moments are held in their order, which a real crystal may have lost at 300 K. Another order, even of nearly the same energy, can halve or double a heavy mass.", "Values are capped at 50 mₑ. A heavier mass is only rough, and the interpolation's noise can make it far too light.", "The remaining notes are on the crystal's structure and ground state.", "In square sheets of Fe in tetrahedra, r²SCAN gives moments that are too large, and often a gap. Real crystals with such sheets are mostly metals, with smaller moments or, as in FeSe and LiFeAs, no magnetic order.", "r²SCAN can choose the wrong magnetic order, or give one to a crystal that really has none.", "r²SCAN puts the magnetic metals Cr, Fe and Co too low in energy beside many of their compounds, so this crystal's energy above the hull may be too high."], "caution": "Some of these results are doubtful; see the notes after them.", "values": {"electron_mass_mₑ": 2.2, "electron_masses_by_direction_mₑ": {"along c": 1.4, "along a": 2.2, "along b": 5.8}, "electron_density_of_states_mass_mₑ": 7.0, "effective_density_of_conduction_states_at_300_K_per_cm3": 4.7e+20, "distance_to_the_next_conduction_band_of_its_spin_eV": 0.0, "hole_mass_mₑ": 1.6, "hole_masses_by_direction_mₑ": {"along c": 0.55, "along a": 13, "along b": "over 50"}, "hole_density_of_states_mass_mₑ": 7.4, "effective_density_of_valence_states_at_300_K_per_cm3": 5.1e+20, "distance_to_the_next_valence_band_of_its_spin_eV": 0.58}, "structure": {"cell": {"a": 5.352, "b": 13.773, "c": 5.327}, "sites": [["Tl", "4c", 0, 0.2444, 0.25], ["Fe", "8e", 0.2325, 0, 0], ["S", "4c", 0, 0.5935, 0.25], ["S", "4c", 0, 0.8894, 0.25]], "relaxed_in": "r²SCAN", "starting_structure": "a calculated one from the Materials Project"}, "ground_state": {"method": "r²SCAN", "program": "dft", "energy_above_hull_meV_per_atom": 19, "magnetic_order": "antiferromagnetic", "kind_of_order_is_decided_in_this_method": false}, "notes_on_the_results": {"notes": ["Holes: 0.55 mₑ along c, 13.0 along a and 590 along b, with a harmonic mean of 1.58. Their density-of-states mass, with all bands and valleys, is 7.42 mₑ. At the edge's own wavevector, the next band of its spin lies 0.86 eV lower. Among the states within 0.1 eV of the edge, that vertical distance falls to about 0.58 eV.", "The gap of these bands, 0.26 eV, is well under HSE06's, 1.28, but HSE06 can overstate the gaps of such compounds, so either may be the nearer.", "The real crystal may be a metal, without these band edges.", "The magnetic cell is twice as large as the crystal's primitive cell. That folds the bands, so the next band can be the same one, brought from another wavevector.", "The remaining notes are on the crystal's structure and ground state.", "The crystal's relaxation began in space group I4/mmm with 5 atoms in the primitive cell, and didn't keep that symmetry.", "The magnetic order is undecided, since the states that were compared may fill their orbitals differently.", "Against the structure on which the magnetic orders were first compared, the lowest one's relaxation strains the crystal by up to 2.0% and shifts atoms by up to 0.16 Å."]}, "run_times": {"this_property": ["r²SCAN single point with band energies, 6 runs (20 atoms, 96 k-points, spin-polarised): from 13 s (bands at 2 k-points) to 98 s (bands at 320 k-points) on 16 vCPUs (AMD EPYC), summing to 5.6 min.", "BoltzTraP2, band interpolation and Boltzmann transport (20 atoms, 12 bands, 535 irreducible k-points): 6 s on 4 vCPUs (AMD EPYC).", "Together these used 91 vCPU-minutes."]}}